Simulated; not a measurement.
{"formula": "MgAg5Ga6", "space_group": "C2/m", "property": "orbital make-up of the electronic states", "method": {"name": "r²SCAN, with Löwdin's projections of the states", "program": "our DFT code", "known_error": "In our tests on 61 crystals, our DFT code and VASP agreed within 0.05 eV on a centre and 1 point on a share nine times in ten, but another choice of orbitals often changes a share by 10 to 60% of itself, and typically moves a centre by 0.1 eV, or by 0.3 for an early metal's d and 0.7 for a metal's p."}, "notes": ["Our DFT code projects the states on free atoms' orbitals, made orthogonal by Löwdin's method, and our own script averages over energy, so counts and shares are approximate.", "A shell's centre is the mean energy of the middle 80% of its filled states, over all its element's atoms, and its marks are the means around their 10% and 90% points. Its count includes its share of the bonds, so a formally empty shell has one too.", "Energies are from the Fermi level, and states are counted down to −12 eV, or −17 for Ga 4s and Ga 4p. A shell may have gaps between its marks, so its centre is a mean and needn't be a level. Weight in a distant band can pull a mark far out, and the centre too.", "Densities of states are of both spins, and are converged to about 5%, except beside narrow peaks and in dips. Those at the Fermi level are averaged over about 0.1 eV, so beside a steep edge they take in its tail.", "The rest of the states lies in shells that aren't named, such as most elements' outer s, or in no orbital, as between the atoms. Most metals' empty p shells aren't projected on, so their neighbours' counts and shares take in part of that weight."], "structure": {"cell": {"a": 4.191, "b": 11.818, "c": 8.566, "beta": 99.75}, "sites": [["Mg", "2a", 0, 0, 0], ["Ag", "2c", 0, 0, 0.5], ["Ag", "4g", 0, 0.333, 0], ["Ag", "4h", 0, 0.3323, 0.5], ["Ga", "4i", 0.4889, 0, 0.7483], ["Ga", "8j", 0.0034, 0.1674, 0.7465]], "relaxed_in": "r²SCAN", "starting_structure": "a calculated one from the Alexandria database"}, "values": {"filled_shells": {"Ag 4d": {"electrons_per_atom": 9.8, "centre_eV": -5.29, "lower_mark_eV": -6.4, "upper_mark_eV": -4.0}, "Ga 4s": {"electrons_per_atom": 1.3, "centre_eV": -6.12, "lower_mark_eV": -9.5, "upper_mark_eV": -1.3}, "Ga 4p": {"electrons_per_atom": 2.3, "centre_eV": -3.63, "lower_mark_eV": -8.0, "upper_mark_eV": -0.6}}, "states_at_the_fermi_level_per_eV_per_atom": 0.29, "mean_states_per_eV_per_atom_in_ranges_from_the_fermi_level": {"−1.5 to 0 eV": 0.33, "−0.3 to 0 eV": 0.3, "0 to 0.3 eV": 0.28, "0 to 1.5 eV": 0.28}, "shares_at_the_fermi_level_percent": {"Ga 4p": 62, "Ga 4s": 16, "Ag 4d": 8, "the rest": 14}, "states_at_the_fermi_level_per_eV_per_atom_of_its_element": {"Ag 4d": 0.058, "Ga 4s": 0.09, "Ga 4p": 0.35}}, "ground_state": {"method": "r²SCAN", "program": "our DFT code", "energy_above_hull_meV_per_atom": 73, "magnetic_order": "none"}, "notes_on_the_results": {"notes": ["Within 1.5 eV of the Fermi level the density of states, per eV and atom and averaged over about 0.1 eV, is highest (0.36) at the lower end of that range. Within 1.5 eV of the Fermi level it is lowest (0.26) at +0.30 eV.", "The remaining notes are on the crystal's structure and ground state.", "Another structure of this formula, one from Alexandria in space group C2/m too but with its atoms arranged differently, lies 8 meV per atom below the crystal."]}, "run_times": {"this_property": ["Our DFT code, r²SCAN single point with density of states (12 atoms, 405 k-points, 2,312-point k-mesh for the density of states): 1.8 min on 16 vCPUs (Intel Xeon)."]}}